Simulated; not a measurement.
{"formula": "Pt4Zn3In", "space_group": "I4/mmm", "property": "electric field gradients and quadrupole couplings", "method": {"name": "r²SCAN", "program": "dft", "known_error": "These runs use's own PAW data, which differ from the ground state's."}, "notes": ["The gradients are for atoms at rest. Vzz is the tensor's principal value of largest size. A coupling is the size of eQVzz/h, for the isotope's tabulated quadrupole moment Q (Stone, IAEA, INDC(NDS)-0833, 2021). A site's number counts its element's sites in the structure's order.", "Spin–orbit coupling is left out, which can move the gradients at and beside Pt and In. In our tests it moved some heavy elements' by next to nothing, and Bi's in Bi₂Se₃ by over half.", "We haven't compared a gradient at Pt with measurement, so the known error doesn't cover it."], "caution": "Some of these results are doubtful; see the notes after them.", "values": {"sites": {"Pt": {"Vzz_1e21_V_per_m2": 16.1, "asymmetry": 0.13, "Vzz_axis": "along c"}, "Zn1": {"Vzz_1e21_V_per_m2": -3.17, "asymmetry": 0.0, "isotope": "67Zn", "quadrupole_coupling_size_MHz": 9.35, "highest_NQR_line_MHz": 2.8}, "Zn2": {"Vzz_1e21_V_per_m2": -1.79, "asymmetry": 0.0, "isotope": "67Zn", "quadrupole_coupling_size_MHz": 5.27, "highest_NQR_line_MHz": 1.58}, "In": {"Vzz_1e21_V_per_m2": -6.71, "asymmetry": 0.0, "isotope": "115In", "quadrupole_coupling_size_MHz": 125, "highest_NQR_line_MHz": 20.9}}}, "structure": {"cell": {"a": 4.08, "c": 14.409}, "sites": [["Pt", "8g", 0, 0.5, 0.131], ["Zn", "2a", 0, 0, 0], ["Zn", "4e", 0, 0, 0.2491], ["In", "2b", 0, 0, 0.5]], "relaxed_in": "r²SCAN", "starting_structure": "a calculated one from the Alexandria database"}, "ground_state": {"method": "r²SCAN", "program": "dft", "energy_above_hull_meV_per_atom": 37, "magnetic_order": "none"}, "notes_on_the_results": {"notes": ["By Löwdin's projections in the DFT code, Pt's d orbitals hold 9.25 electrons, and dxy + dx²−y² − (dxz + dyz)/2 − dz² is −0.05, with z along the axis of Vzz. These counts move charge from anions to cations, so they compare only between sites with like neighbours, and to about 0.03 electron. A positive imbalance makes Vzz more positive, but uneven p orbitals, which aren't counted, often outweigh it.", "The gradient at Pt is what is left of large parts that cancel.", "At Zn1, Zn2 and In, a coarser mesh of k-points may change the gradient by up to a quarter, or by 0.04 × 10²¹ V/m² where it is small."]}, "run_times": {"this_property": ["r²SCAN single point with electric field gradients (8 atoms, 3,200 k-points): 2.0 min on 4 vCPUs (Intel Xeon).", "r²SCAN single point with electric field gradients on a coarser k-mesh as a check (8 atoms, 1,728 k-points): 23 s on 4 vCPUs (Intel Xeon).", "r²SCAN single point (8 atoms, 800 k-points): 25 s on 4 vCPUs (AMD EPYC).", "Together these used 11 vCPU-minutes."]}}